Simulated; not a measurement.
{"formula": "DyFeO3", "space_group": "Pnma", "property": "the electronic and static permittivities, Born charges and optical vibrations at Γ", "method": {"name": "the dielectric response, starting from the crystal as relaxed in PBEsol", "program": "our DFT code", "run_in": "PBEsol", "as_run": ["Our DFT code calculated the response to a field and the vibrations at Γ by perturbation theory in PBEsol, for the relaxed crystal, in its magnetic order. The k-mesh may be coarse for the vibrations. It wasn't refined further, since a small error in their forces would change the static permittivity by under 4%."], "by_quantity": ["birefringence: PBEsol, of the electrons alone, at long wavelengths; in size", "refractive index: PBEsol, of the electrons alone, at long wavelengths"], "in_general": "Perturbation theory gives the electronic permittivity and, except in most magnets, the Born charges. Where it can't take the ground state's functional, another stands in. Harmonic vibrations give the ions' part. Against measurements, r²SCAN's electronic permittivity was typically 5% off (HSE06's 2%), at worst 31% high or 66% low, and the top frequency 3%. Across 120 crystals, r²SCAN's static permittivity was typically 4% off below 20, and 21% above. Our DFT code gives the electrons' response and force constants. A repeat uses VASP. Our own scripts take slopes where runs give only forces or Berry phases, impose symmetry and sum rules, find the modes, and apply Gonze and Lee's formulas.", "caveats": ["In our tests r²SCAN's ε∞ was 7% above measurement in GaAs, but 29% in Cu₂O, whose band edge has d states.", "Our PAW files hold the 4f electrons of Dy in the core, as those of a trivalent ion, so its 4f moments and levels are left out unless a method treats that shell by name."]}, "caution": "Some of these results are doubtful; see the notes after them.", "structure": {"cell": {"a": 5.605, "b": 7.5, "c": 5.201}, "sites": [["Dy", "4c", 0.075, 0.25, 0.4783], ["Fe", "4a", 0, 0, 0], ["O", "4c", 0.4616, 0.25, 0.6123], ["O", "8d", 0.1934, 0.5569, 0.6914]], "relaxed_in": "PBEsol", "starting_structure": "a measured one from the Crystallography Open Database"}, "values": {"electronic_permittivity": 15.26, "static_permittivity": 56.3, "refractive_index": 3.907, "birefringence": 0.406, "lowest_optical_vibration_at_Γ_in_cm⁻¹": 71, "highest_vibration_at_Γ_without_the_longitudinal_shift_in_cm⁻¹": 560, "highest_vibration_at_Γ_with_the_longitudinal_shift_in_cm⁻¹": 560}, "notes_on_the_results": {"notes": ["Our DFT code calculated the response to a field and the vibrations at Γ by perturbation theory in PBEsol, for the relaxed crystal, in its magnetic order. The k-mesh may be coarse for the vibrations. It wasn't refined further, since a small error in their forces would change the static permittivity by under 4%.", "Electronic permittivity ε∞, with the ions held: 15.92 along a, 16.51 along b and 13.37 along c, with a mean of 15.26. Well below the gap and above the vibrations, the mean gives a refractive index of 3.907, and the birefringence is 0.406. In PBEsol, whose gaps are usually too narrow, the least direct gap is only 0.34 eV, so the index and the figures that follow from it may be too large. In our tests r²SCAN's ε∞ was 7% above measurement in GaAs, but 29% in Cu₂O, whose band edge has d states.", "Born charges in e, as means over directions: Dy +3.90 (principal values +3.63, +3.72 and +4.34), Fe +5.42 (principal values +4.90, +5.51 and +5.85), O1 −3.12 (principal values −4.15, −3.00 and −2.23), O2 −3.10 (principal values −4.15, −2.63 and −2.51).", "Static permittivity, with the ions free and the cell held: 62.0 along a, 59.3 along b and 47.6 along c, with a mean of 56.3. Of the 41.0 that the ions add to the mean, 7.38 comes from the vibration at 154 cm⁻¹ (kinetic energy 68% O, 21% Fe and 11% Dy), 7.04 from that at 196 cm⁻¹ (55% Fe and 40% O) and 5.95 from that at 218 cm⁻¹ (65% O, 20% Fe and 15% Dy). The lowest vibration that adds 0.1 or more is at 85 cm⁻¹ (76% Dy and 21% Fe), and adds 0.24. The polar vibrations' mean frequency, weighted by what each adds and taken over inverse squares, is 195 cm⁻¹.", "Optical vibrations at Γ, without the longitudinal shift, run from 71 to 560 cm⁻¹, and number 57. The lowest one's kinetic energy is 77% Dy, 12% O and 11% Fe, and the highest one's 100% O. With the field that a long polar wave brings, the polar vibrations reach 558 cm⁻¹ at most, so the highest frequency is still the 560 of one that isn't polar."], "on_the_method": {"caveats": ["In PBEsol, whose gaps are usually too narrow, the least direct gap is only 0.34 eV, so the index and the figures that follow from it may be too large."]}}, "run_times": {"this_calculation": ["Our DFT code, PBEsol DFPT Γ-point phonons, permittivity and Born charges with their ground state (20 atoms, 200 k-points, 1,680-point k-mesh for the field's response in a reduced basis, spin-polarised): 55 min on 32 vCPUs (AMD EPYC)."]}}